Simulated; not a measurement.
{"formula": "Pu2ICl3", "space_group": "C2/m", "property": "relaxed structure and formation energy", "method": {"name": "r²SCAN+rVV10", "program": "dft", "known_error": "On compounds of Pa to Cm in our tests, with or without rVV10, it missed over 50 measured formation enthalpies by 0.07 to 0.08 eV per atom and 147 volumes by 2.2% on average. Its competing phases and elements may have used any of our builds. Put on one zero, their energies agreed within 0.13 meV per atom in nine of ten, but about one magnetic run in fifty ended in another state."}, "notes": ["DFT took every step of the relaxation. No distortion of lower symmetry was looked for, except any that an order of spins or orbitals brings, so the crystal may be unstable against one.", "The values with spin–orbit coupling rest on a further run, with no atom moved and the spins started along c. All the others leave it out. With Pa to Cm we haven't tested the coupling's effect on the formation energy against measurement, and it can differ much between functionals and between programs.", "The hull is built from a list of measured and predicted phases of these elements, in the same method. Most of those were relaxed by a learned potential and then loosely by DFT, which in a few left the potential's cell as it was.", "In our tests the cohesive energies of Th to Cm missed by up to 1 eV per atom.", "The density takes Pu's mass number as 244.", "A label such as Pu1 counts that element's sites, in the structure's order.", "The formation energy is relative to distorted δ-Pu (not its usual form, antiferromagnetic in r²SCAN+rVV10, unlike the real metal), solid I₂ and Cl₂ molecules.", "Our list of phases has no other structure of this formula, so none was compared.", "A partly filled 5f shell has several states in r²SCAN, and a calculation can end in one that is up to 0.1 eV per atom above the lowest, with another gap and another ranking of the magnetic orders. In our tests, r²SCAN's volumes for metals with moments on plutonium ran from 6% too small to 10% too large. In our tests, r²SCAN put plutonium's dihalides, Pu₂Cl₅ and Pu₂Br₅ 50 to 150 meV per atom below mixtures of the metal and the trihalide. That is doubtful, since a study of the phase diagram of Pu and PuCl₃ found no lower chloride (Los Alamos report LADC-5728).", "The moments on plutonium are the spins alone, without the orbital moment, which opposes the spin and is usually as large or larger. The real moments on plutonium, and their order, may be quite different, and in many such metals they vanish. With five 5f electrons plutonium's real moment is about 1 μB at most, and with six it is zero, so a larger spin here doesn't mean a larger real moment.", "Plutonium has no stable isotope, so this crystal is radioactive.", "Without a U, r²SCAN+rVV10 can turn an insulating oxide or halide with moments into a metal.", "r²SCAN+rVV10 can give a metal moments that are too large, or that the real one lacks, and can choose the wrong order."], "caution": "Some of these results are doubtful; see the notes after them.", "structure": {"cell": {"a": 17.578, "b": 4.28, "c": 13.043, "beta": 124.69}, "sites": [["Pu", "4i", 0.1181, 0, 0.4287], ["Pu", "4i", 0.3697, 0, 0.1232], ["I", "4i", 0.0995, 0, 0.6749], ["Cl", "4i", 0.181, 0, 0.0469], ["Cl", "4i", 0.2719, 0, 0.4095], ["Cl", "4i", 0.4377, 0, 0.7502]], "relaxed_in": "r²SCAN+rVV10", "before_relaxation": {"source": "a calculated one from the Alexandria database", "space_group": "C2/m", "cell": {"a": 17.906, "b": 4.2, "c": 13.842, "beta": 127.91}, "sites": [["Pu", "4i", 0.1179, 0, 0.4262], ["Pu", "4i", 0.3634, 0, 0.1277], ["I", "4i", 0.1004, 0, 0.6743], ["Cl", "4i", 0.1697, 0, 0.0284], ["Cl", "4i", 0.2694, 0, 0.4093], ["Cl", "4i", 0.4414, 0, 0.7473]]}}, "values": {"formation_energy_eV_per_atom": -2.005, "energy_above_hull_meV_per_atom": 99, "cohesive_energy_eV_per_atom": 4.14, "band_gap_eV": 0.0, "states_at_fermi_level_per_eV_per_atom": 0.21, "unenhanced_sommerfeld_coefficient_mJ_per_K2_per_mol_of_atoms": 0.51, "density_g_per_cm3": 5.94, "volume_Å3_per_atom": 33.62, "magnetic_order": "ferromagnetic", "kind_of_order_is_decided_in_this_method": true, "net_moment_μB_per_formula_unit": 12.0, "formation_energy_with_spin_orbit_eV_per_atom": -1.906, "band_gap_with_spin_orbit_eV": 0.0, "states_at_fermi_level_with_spin_orbit_per_eV_per_atom": 0.45, "dimensions_of_bonding": 3, "is_polar": false, "nearest_neighbours_Å": {"Pu–Cl": 2.8, "Pu–I": 3.19}, "neighbours": {"Pu1": "5 Cl (3 at 2.85 and 2 at 2.89 Å) and 2 I at 3.25 and 3.41 Å", "Pu2": "4 Cl (1 at 2.80, 2 at 2.84 and 1 at 2.87 Å) and 2 I at 3.19 Å [PuCl₄I₂ octahedron, angles 84 to 101°]", "I": "4 Pu (2 at 3.19, 1 at 3.25 and 1 at 3.41 Å)", "Cl1": "3 Pu (2 at 2.84 and 1 at 2.87 Å)", "Cl2": "3 Pu at 2.85 Å", "Cl3": "3 Pu (1 at 2.80 and 2 at 2.89 Å)"}, "lowest_mixture_of_other_formulas": [{"formula": "Pu2Cl5", "space_group": "C2/c", "share_of_atoms": 0.7, "formation_energy_eV_per_atom": -2.505, "structure_is_from": "OQMD"}, {"formula": "PuI2", "space_group": "I4/mmm", "share_of_atoms": 0.25, "formation_energy_eV_per_atom": -1.401, "structure_is_by_analogy": true}, {"formula": "Pu", "share_of_atoms": 0.05}], "energy_above_that_mixture_meV_per_atom": 99, "lower_form_from_a_second_start": {"space_group": "C2/m", "cell": {"a": 15.262, "b": 3.961, "c": 14.687, "beta": 125.82}, "sites": [["Pu", "4i", 0.1151, 0, 0.3465], ["Pu", "4i", 0.3627, 0, 0.1127], ["I", "4i", 0.1157, 0, 0.7069], ["Cl", "4i", 0.1427, 0, 0.0281], ["Cl", "4i", 0.3445, 0, 0.492], ["Cl", "4i", 0.4117, 0, 0.8003]]}}, "notes_on_the_results": {"notes": ["The states at the Fermi level are averaged over about 0.1 eV. Its bands overlap so little that this average may be what gives it most of them, so they and the Sommerfeld coefficient are only rough.", "Through its 2 I and 5 Cl, Pu1 shares edges with 7 Pu, and corners with 2 Pu. Through its 2 I and 4 Cl, Pu2 shares edges with 6 Pu, and corners with 2 Pu (Pu–I–Pu 136°).", "Started from a learned potential's guess instead, DFT relaxes the crystal into another form, with space group C2/m and 30.00 Å³ per atom, which is 5 meV per atom lower. That form is ferromagnetic, with moments of up to 5.18 μB within atomic spheres.", "Neighbours in that form: Pu1 has 5 Cl (2 at 2.78, 1 at 2.84 and 2 at 2.87 Å) and 1 I at 3.13 Å [PuCl₅I octahedron, angles 79 to 100°]. Pu2 has 4 Cl (1 at 2.82, 2 at 2.83 and 1 at 2.89 Å) and 2 I at 3.17 Å [PuCl₄I₂ octahedron, angles 77 to 99°]. I has 3 Pu (1 at 3.13 and 2 at 3.17 Å). Cl1 has 3 Pu (1 at 2.82 and 2 at 2.83 Å). Cl2 has 3 Pu (1 at 2.84 and 2 at 2.87 Å). Cl3 has 3 Pu (2 at 2.78 and 1 at 2.89 Å). The shortest Pu–Pu distance is 3.66 Å.", "In that form the strongest bonds, judged by their lengths, form layers, and the shortest contact between those is Cl–Cl at 3.66 Å.", "The other values and the later notes are of the crystal, and not of that form.", "Any gap is under 0.05 eV, as the valence and conduction bands touch or nearly do. DFT can miss strong correlation in the 5f bands of plutonium, so the real states at the Fermi level may be quite different.", "With spin–orbit coupling it has no gap, as the valence and conduction bands, of both spins together, touch. Without it there is none, as they overlap by at least 0.02 eV."]}, "run_times": {"relaxation_and_ground_state": ["The learned potential PET-OMat, first guess at the structure, which DFT may not use (12 atoms): 9 s on 4 vCPUs (Intel Xeon).", "r²SCAN+rVV10 single point (12 atoms, 24 k-points, spin-polarised): 4.8 min on 4 vCPUs (Intel Xeon).", "r²SCAN+rVV10 single point, 62 runs (spin-polarised): from 46 s (12 atoms, 120 k-points, light settings) to 24 min (48 atoms, 36 k-points, light settings) on 16 vCPUs (Intel Xeon), summing to 5.9 h.", "r²SCAN+rVV10 single point (24 atoms, 144 k-points, spin-polarised): 13 min on 32 vCPUs (Intel Xeon).", "r²SCAN+rVV10 relaxation, 8 runs (spin-polarised): from 2.0 min (12 atoms, 48 k-points, 2 steps) to 34 min (12 atoms, 96 k-points, 26 steps) on 16 vCPUs (Intel Xeon), summing to 70 min.", "r²SCAN+rVV10 relaxation, with its SCF unconverged (48 atoms, 18 k-points, spin-polarised, 11 steps): 86 min on 16 vCPUs (Intel Xeon).", "r²SCAN+rVV10 relaxation, unfinished (48 atoms, 18 k-points, spin-polarised): 5.0 h on 32 vCPUs (Intel Xeon).", "r²SCAN+rVV10 single point with band energies, 4 runs (12 atoms, 288 k-points, spin-polarised): from 5.0 min (bands at 11 k-points) to 8.7 min (bands at 22 k-points) on 16 vCPUs (Intel Xeon), summing to 28 min.", "r²SCAN+rVV10 single point with density of states (12 atoms, 54 k-points, 432-point k-mesh for the density of states, spin-polarised): 2.5 min on 16 vCPUs (Intel Xeon).", "r²SCAN+rVV10+SOC single point with density of states (12 atoms, 54 k-points, 432-point k-mesh for the density of states): 14 min on 16 vCPUs (Intel Xeon).", "r²SCAN+rVV10+SOC single point with band energies (12 atoms, 54 k-points, bands at 14 k-points): 16 min on 16 vCPUs (Intel Xeon).", "Together these used 320 vCPU-hours."]}}